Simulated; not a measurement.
{"formula": "LiTiCoSi", "space_group": "F-43m", "property": "Bader charges", "method": {"name": "r²SCAN, with Bader's analysis of the density", "program": "our DFT code", "known_error": "In our tests on over 100 crystals, our DFT code's and VASP's mean charges of an element differed by 0.01 e in the median, and by about 0.3 e at most, in perchlorates, where our DFT code's match a calculation with all the electrons."}, "notes": ["A Bader charge is not an oxidation state: in a salt it's usually smaller, and in an alloy it also counts how the atoms share the space.", "Our own script averages the atoms' charges, and gives any maximum of the density on a bond between two like atoms of a non-metal or metalloid to those atoms.", "The remaining notes are on the crystal's structure and ground state.", "In an intermetallic compound, boride, carbide or silicide of a transition metal, the gap in r²SCAN can be too wide as well as too narrow."], "values": {"mean_charges_e": {"Li": 0.81, "Ti": 1.27, "Co": -1.22, "Si": -0.86}, "mean_basin_volumes_Å3": {"Li": 2.7, "Ti": 10.2, "Co": 15.6, "Si": 17.8}}, "structure": {"cell": {"a": 5.701}, "sites": [["Li", "4a", 0, 0, 0], ["Ti", "4c", 0.25, 0.25, 0.25], ["Co", "4b", 0.5, 0.5, 0.5], ["Si", "4d", 0.75, 0.75, 0.75]], "relaxed_in": "r²SCAN", "starting_structure": "a calculated one from the Open Quantum Materials Database"}, "ground_state": {"method": "r²SCAN", "program": "our DFT code", "energy_above_hull_meV_per_atom": 0, "magnetic_order": "none"}, "run_times": {"this_property": ["Our DFT code, r²SCAN single point with Bader charges (4 atoms, 9×9×9 k-mesh): 5 s on 4 vCPUs (AMD EPYC)."]}}